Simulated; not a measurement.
{"formula": "TiNiRhPd", "space_group": "Pmmm", "property": "magnetic ground state among collinear orders", "method": {"name": "r²SCAN", "program": "dft", "known_error": "On metals of V to Ni other than oxides and halides in our tests, it told rightly whether a magnet has a net moment or is an antiferromagnet in 82 of 96, made strong magnets' net moments 14% too large on average, and gave moments to 13 of 22 that have no magnetic order. Its competing phases and elements may have used any of our builds. Put on one zero, their energies agreed within 0.13 meV per atom in nine of ten, but about one magnetic run in fifty ended in another state."}, "notes": ["The moments are spins alone, and a site's is that within a sphere whose radius is about 0.4 of its atom's shortest bond.", "Moments that are too large can reverse the polarisation's sign, as they do in iron.", "In our tests r²SCAN made most magnetic metals' net moments too large, a few by over half. A weak moment can be several times too large, and even a large one may not be real."], "caution": "Some of these results are doubtful; see the notes after them.", "structure": {"cell": {"a": 3.649, "b": 3.75, "c": 3.927}, "sites": [["Ti", "1a", 0, 0, 0], ["Ni", "1g", 0, 0.5, 0.5], ["Rh", "1f", 0.5, 0.5, 0], ["Pd", "1d", 0.5, 0, 0.5]], "relaxed_in": "r²SCAN", "starting_structure": "a calculated one from the Alexandria database"}, "values": {"magnetic_order": "ferromagnetic", "kind_of_order_is_decided_in_this_method": true, "net_moment_μB_per_formula_unit": 0.65, "magnetisation_T": 0.14, "site_moments_μB": {"Ti": -0.15, "Ni": 0.57, "Rh": 0.24, "Pd": 0.12}, "spin_polarisation_at_fermi_level_percent": -61, "list_of_orders": [{"order": "parallel spins", "energy_meV_per_magnetic_atom": 0}, {"order": "spins opposed in all of the Ni–Ni pairs at 3.64 Å, all at 3.75 Å and all at 3.93 Å (0.4 μB on Ni and no moment on Rh)", "energy_meV_per_magnetic_atom": 39}, {"order": "spins opposed in none of the Ni–Ni pairs at 3.64 Å, none at 3.75 Å and all at 3.93 Å (0.2 μB on Ni and no moment on Rh)", "energy_meV_per_magnetic_atom": 43}, {"order": "spins opposed in all of the Ni–Ni pairs at 3.64 Å, none at 3.75 Å and none at 3.93 Å (0.4 μB on Ni and no moment on Rh)", "energy_meV_per_magnetic_atom": 45}]}, "ground_state": {"method": "r²SCAN", "program": "dft", "energy_above_hull_meV_per_atom": 26}, "notes_on_the_results": {"notes": ["By their coarse meshes of k-points, the list's energies can be several meV off.", "The polarisation is averaged over about 0.1 eV, and is negative since it favours the minority spin.", "This is the lowest state found from 11 collinear starts. The list's distances and energies, per Ni, are from rougher runs with fewer k-points, on the structure relaxed from parallel spins. With the two compared states relaxed and with the full k-points, the best other state lies 39 meV per Ni higher. The list leaves out further states, from +49 up."]}}